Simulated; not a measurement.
{"formula": "C13H22N2O2", "space_group": "P-1", "property": "refractive index and optical absorption", "method": {"name": "r²SCAN+rVV10 by independent particles, moved to HSE06's gap, without excitons, local fields, phonons or spin–orbit coupling", "program": "dft", "known_error": "In our tests on three crystals of molecules or rare-gas atoms the refractive index was 6 to 9% too high, partly because their relaxed cells are denser than the measured ones."}, "notes": ["Local fields, which are strong in a molecule or a molecular ion, would lower the index most along its bonds, and can halve the birefringence, though they hardly changed a carbonate's.", "The onsets rest on HSE06's gap, which is too narrow in such crystals, and leave out excitons, which lower a real edge and so take back much of that error, or reverse it. In our two tests, that gap lay 0.3 and 0.4 eV above the measured edge of absorption.", "Coordinates of k are in the reciprocal axes of the conventional cell.", "The remaining notes are on the crystal's structure and ground state.", "In a crystal of molecules, the gap in r²SCAN+rVV10 was typically 35 to 45% narrower than by G₀W₀ in our tests."], "structure": {"cell": {"a": 4.888, "b": 11.368, "c": 12.426, "alpha": 62.2, "beta": 83.63, "gamma": 82.28}, "sites": [["C", "2i", 0.0147, 0.3087, 0.1452], ["C", "2i", 0.0225, 0.092, 0.1314], ["C", "2i", 0.06, 0.1566, 0.2114], ["C", "2i", 0.226, 0.2724, 0.9282], ["C", "2i", 0.2285, 0.2758, 0.7309], ["C", "2i", 0.2306, 0.1241, 0.0231], ["C", "2i", 0.2653, 0.3805, 0.5029], ["C", "2i", 0.3588, 0.359, 0.9674], ["C", "2i", 0.3836, 0.8563, 0.4837], ["C", "2i", 0.4033, 0.2815, 0.6203], ["C", "2i", 0.4233, 0.3802, 0.3903], ["C", "2i", 0.4505, 0.1412, 0.6288], ["C", "2i", 0.4661, 0.2397, 0.4014], ["H", "2i", 0.0177, 0.6511, 0.7894], ["H", "2i", 0.0093, 0.3125, 0.9106], ["H", "2i", 0.0329, -0.0166, 0.1858], ["H", "2i", 0.0868, 0.8804, 0.7094], ["H", "2i", 0.0555, 0.3533, 0.5085], ["H", "2i", 0.1715, 0.6596, 0.9069], ["H", "2i", 0.1863, 0.8755, 0.9025], ["H", "2i", 0.1795, 0.8231, 0.489], ["H", "2i", 0.1863, 0.0711, 0.9738], ["H", "2i", 0.2669, 0.1277, 0.2468], ["H", "2i", 0.244, 0.4807, 0.4956], ["H", "2i", 0.2489, 0.1048, 0.6363], ["H", "2i", 0.264, 0.2046, 0.4067], ["H", "2i", 0.3146, 0.4496, 0.3087], ["H", "2i", 0.334, 0.4401, 0.0807], ["H", "2i", 0.347, 0.9571, 0.4757], ["H", "2i", 0.3739, 0.5824, 0.6214], ["H", "2i", 0.4405, 0.0868, 0.0542], ["H", "2i", 0.3941, 0.688, 0.3788], ["H", "2i", 0.4218, 0.7593, 0.6801], ["H", "2i", 0.4443, 0.9267, 0.2881], ["H", "2i", 0.4304, 0.7032, 0.1997], ["O", "2i", 0.0213, 0.7397, 0.2557], ["O", "2i", 0.4366, 0.5822, 0.092], ["N", "2i", 0.2513, 0.3708, 0.066], ["N", "2i", 0.3639, 0.2852, 0.8146]], "relaxed_in": "r²SCAN+rVV10", "starting_structure": "a measured one from the Crystallography Open Database"}, "values": {"refractive_index_at_long_wavelengths": 1.62, "electronic_permittivity": 2.63, "refractive_index_at_589_nm": 1.64, "refractive_index_at_589_nm_by_polarisation": {"at 41° from b": 1.57, "at 21° from c": 1.66, "at 31° from a": 1.68}, "birefringence_at_long_wavelengths": 0.098, "birefringence_at_589_nm": 0.104, "abbe_number": 58, "onset_of_direct_absorption_at_1_per_μm_eV": 6.13, "onset_above_band_gap_eV": 0.06, "onset_of_direct_absorption_at_10_per_μm_eV": 6.73, "direct_absorption_at_589_nm_per_μm": 0, "efficiency_of_an_ideal_solar_cell_0.5_μm_thick_by_direct_absorption_percent": 0.0}, "ground_state": {"method": "r²SCAN+rVV10", "program": "dft", "energy_above_hull_meV_per_atom": 86, "magnetic_order": "none"}, "notes_on_the_results": {"notes": ["Every transition is moved up by 1.12 eV, which makes the least direct gap 6.13 eV, as in HSE06. The band gap in HSE06 is 6.07 eV, and without phonons nothing is absorbed between the two.", "The transition across r²SCAN+rVV10's least direct gap, at a point near k = (0.01, 0.36, 0.21), is weak: its Kane energy 2|p|²/m is 0.12 eV, as a mean over polarisations. The first transition at that point whose mean Kane energy is 1 eV or more lies 0.71 eV higher.", "Some polarisation reaches 1 per μm at 6.13 eV, and at 6.79 eV all of them do, a spread of 0.66 eV. The first polarisation lies at 45° from c and the last nearly perpendicular to the ac plane, 70° apart.", "Up to 13 eV, the mean ε₂, smoothed by 0.1 eV, has peaks of 2.1 at 7.0 eV and 2.4 at 9.8 eV.", "The remaining notes are on the crystal's structure and ground state.", "Its volume ends 8% smaller than in the measured structure from which it began. The calculation leaves out thermal and zero-point expansion."]}, "run_times": {"this_property": ["HSE06 single point with band energies (78 atoms, 12 k-points, bands at 6 k-points): 20 s on 32 vCPUs (AMD EPYC).", "r²SCAN+rVV10 single point with independent-particle optics (78 atoms, 36 k-points, 18-point k-mesh for the optics, 260 bands, k·p interpolation between the k-points): 36 s on 16 vCPUs (AMD EPYC).", "r²SCAN+rVV10 single point with independent-particle optics (78 atoms, 36 k-points, 1 k-point for the optics, 116 empty bands): 35 s on 16 vCPUs (AMD EPYC).", "Together these used 30 vCPU-minutes."]}}